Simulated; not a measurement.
{"formula": "SrAg4As2", "space_group": "P4_2/mnm", "property": "orbital make-up of the electronic states", "method": {"name": "r²SCAN, with Löwdin's projections of the states", "program": "our DFT code", "known_error": "In our tests on 61 crystals, our DFT code and VASP agreed within 0.05 eV on a centre and 1 point on a share nine times in ten, but another choice of orbitals often changes a share by 10 to 60% of itself, and typically moves a centre by 0.1 eV, or by 0.3 for an early metal's d and 0.7 for a metal's p."}, "notes": ["Our DFT code projects the states on free atoms' orbitals, made orthogonal by Löwdin's method, and our own script averages over energy, so counts and shares are approximate.", "A shell's centre is the mean energy of the middle 80% of its filled states, over all its element's atoms, and its marks are the means around their 10% and 90% points. Its count includes its share of the bonds, so a formally empty shell has one too.", "Energies are from the Fermi level, and states are counted down to −12 eV, or −17 for As 4s and As 4p. A shell may have gaps between its marks, so its centre is a mean and needn't be a level. Weight in a distant band can pull a mark far out, and the centre too.", "Densities of states are of both spins, and are converged to about 5%, except beside narrow peaks and in dips. Those at the Fermi level are averaged over about 0.1 eV, so beside a steep edge they take in its tail.", "The rest of the states lies in shells that aren't named, such as most elements' outer s, or in no orbital, as between the atoms. Most metals' empty p shells aren't projected on, so their neighbours' counts and shares take in part of that weight.", "The empty d shell of Sr is projected on for the shares, and not for the counts.", "The d shell of Sr is wide enough to take in part of the neighbours' states, so its weight at the Fermi level can be too high."], "caution": "The crystal's structure or ground state is in some doubt; see the notes after the results.", "structure": {"cell": {"a": 8.156, "c": 4.34}, "sites": [["Sr", "2a", 0, 0, 0], ["Ag", "8i", 0.1593, 0.5869, 0], ["As", "4f", 0.2832, 0.2832, 0]], "relaxed_in": "r²SCAN", "starting_structure": "a calculated one from the Alexandria database"}, "values": {"filled_shells": {"Ag 4d": {"electrons_per_atom": 9.9, "centre_eV": -4.89, "lower_mark_eV": -6.0, "upper_mark_eV": -3.6}, "As 4s": {"electrons_per_atom": 1.8, "centre_eV": -11.05, "lower_mark_eV": -11.6, "upper_mark_eV": -5.5}, "As 4p": {"electrons_per_atom": 4.4, "centre_eV": -2.88, "lower_mark_eV": -6.0, "upper_mark_eV": -0.7}}, "states_at_the_fermi_level_per_eV_per_atom": 0.16, "mean_states_per_eV_per_atom_in_ranges_from_the_fermi_level": {"−1.5 to 0 eV": 0.4, "−0.3 to 0 eV": 0.2, "0 to 0.3 eV": 0.14, "0 to 1.5 eV": 0.19}, "shares_at_the_fermi_level_percent": {"As 4p": 52, "Ag 4d": 16, "Sr 4d": 9, "As 4s": 3, "the rest": 20}, "states_at_the_fermi_level_per_eV_per_atom_of_its_element": {"Sr 4d": 0.1, "Ag 4d": 0.042, "As 4s": 0.019, "As 4p": 0.28}}, "ground_state": {"method": "r²SCAN", "program": "our DFT code", "energy_above_hull_meV_per_atom": 7, "magnetic_order": "none"}, "notes_on_the_results": {"notes": ["Within 1.5 eV of the Fermi level the density of states, per eV and atom and averaged over about 0.1 eV, is highest (0.66) at −1.05 eV. Within 1.5 eV of the Fermi level it is lowest (0.13) at +0.20 eV.", "The remaining notes are on the crystal's structure and ground state.", "Learned potentials relaxed some other structures of this formula and put them higher, and DFT didn't calculate them, so one may still be lower."]}, "run_times": {"this_property": ["Our DFT code, r²SCAN single point with density of states, 2 runs (14 atoms, 200 k-points, 960-point k-mesh for the density of states): 29 to 42 s each on 16 vCPUs.", "Of these, the runs added for the analysis of the shells (methods run: r²SCAN) used 7.7 vCPU-minutes.", "Of these, the runs added for the analysis of the Fermi level (methods run: r²SCAN) used 11 vCPU-minutes.", "A calculation may also rest on runs that weren't added for it."]}}